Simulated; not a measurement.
{"formula": "KCo2S2", "space_group": "I4/mmm", "property": "orbital make-up of the electronic states", "method": {"name": "r²SCAN, with Löwdin's projections of the states", "program": "our DFT code", "known_error": "In our tests on 61 crystals, our DFT code and VASP agreed within 0.05 eV on a centre and 1 point on a share nine times in ten, but another choice of orbitals often changes a share by 10 to 60% of itself, and typically moves a centre by 0.1 eV, or by 0.3 for an early metal's d and 0.7 for a metal's p."}, "notes": ["Our DFT code projects the states on free atoms' orbitals, made orthogonal by Löwdin's method, and our own script averages over energy, so counts and shares are approximate.", "A shell's centre is the mean energy of the middle 80% of its filled states, over all its element's atoms, and its marks are the means around their 10% and 90% points. Its count includes its share of the bonds, so a formally empty shell has one too.", "Energies are from the Fermi level, and states are counted down to −12 eV, or −17 for K 3p and S 3p. A shell may have gaps between its marks, so its centre is a mean and needn't be a level. Weight in a distant band can pull a mark far out, and the centre too.", "Densities of states are of both spins, and are converged to about 5%, except beside narrow peaks and in dips. Those at the Fermi level are averaged over about 0.1 eV, so beside a steep edge they take in its tail.", "The empty d shell of K isn't projected on, though those of Ca, Sr and Ba are. So the other atoms' figures take in part of that weight, and can read up to about a fifth higher than they would beside one of those three.", "The rest of the states lies in shells that aren't named, such as most elements' outer s, or in no orbital, as between the atoms. Most metals' empty p shells aren't projected on, so their neighbours' counts and shares take in part of that weight.", "The remaining notes are on the crystal's structure and ground state.", "r²SCAN can give a metal moments that are too large, or that the real one lacks, and can choose the wrong order.", "r²SCAN puts the magnetic metals Cr, Fe and Co too low in energy beside many of their compounds, so this crystal's energy above the hull may be too high."], "caution": "The crystal's structure or ground state is in some doubt; see the notes after the results.", "values": {"filled_shells": {"K 3p": {"electrons_per_atom": 6.0, "centre_eV": -14.63, "lower_mark_eV": -15.0, "upper_mark_eV": -14.2}, "Co 3d": {"electrons_per_atom": 7.6, "centre_eV": -2.6, "lower_mark_eV": -5.0, "upper_mark_eV": -0.7}, "S 3p": {"electrons_per_atom": 5.0, "centre_eV": -4.13, "lower_mark_eV": -5.9, "upper_mark_eV": -1.0}}, "states_at_the_fermi_level_per_eV_per_atom": 0.37, "mean_states_per_eV_per_atom_in_ranges_from_the_fermi_level": {"−1.5 to 0 eV": 0.97, "−0.3 to 0 eV": 0.66, "0 to 0.3 eV": 0.3, "0 to 1.5 eV": 0.49}, "shares_at_the_fermi_level_percent": {"Co 3d": 93, "S 3p": 4, "the rest": 3}, "states_at_the_fermi_level_per_eV_per_atom_of_its_element": {"Co 3d": 0.86, "S 3p": 0.035}}, "structure": {"cell": {"a": 3.668, "c": 13.709}, "sites": [["K", "2a", 0, 0, 0], ["Co", "4d", 0, 0.5, 0.25], ["S", "4e", 0, 0, 0.3549]], "relaxed_in": "r²SCAN", "starting_structure": "a calculated one from the Materials Project"}, "ground_state": {"method": "r²SCAN", "program": "our DFT code", "energy_above_hull_meV_per_atom": 17, "magnetic_order": "antiferromagnetic", "kind_of_order_is_decided_in_this_method": false}, "notes_on_the_results": {"notes": ["Within 1.5 eV of the Fermi level the density of states, per eV and atom and averaged over about 0.1 eV, is highest (1.73) at −1.05 eV. It stays above half of that from −1.48 to −0.78 eV. Within 1.5 eV of the Fermi level it is lowest (0.16) at +0.50 eV.", "The remaining notes are on the crystal's structure and ground state.", "The magnetic order is undecided, since the lowest states are too close to rank with confidence.", "The Co ions lie on a symmetry axis and, by a rough count from the net moment, may have their d level partly filled, and no run started from a Jahn–Teller distortion that alternates from ion to ion. So r²SCAN could have missed a gap that needs such a distortion, or an order of the orbitals or charges."]}, "run_times": {"this_property": ["Our DFT code, r²SCAN single point with density of states (10 atoms, 300 k-points, 1,620-point k-mesh for the density of states, spin-polarised): 32 s on 16 vCPUs (AMD EPYC)."]}}